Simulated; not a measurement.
{"formula": "Ti2RhAu", "space_group": "P4/mmm", "property": "magnetic ground state among collinear orders", "method": {"name": "r²SCAN", "program": "dft", "known_error": "On metals with no moment on V to Ni or in an f shell in our tests, it told rightly whether a magnet has a net moment or is an antiferromagnet in 4 of 7, gave moments to 7 of 18 that have no magnetic order, and made weak magnets' moments several times too large. Its competing phases and elements may have used any of our builds. Put on one zero, their energies agreed within 0.13 meV per atom in nine of ten, but about one magnetic run in fifty ended in another state."}, "notes": ["The moments are spins alone, and a site's is that within a sphere whose radius is about 0.4 of its atom's shortest bond.", "The values with spin–orbit coupling rest on a further run, with no atom moved and the spins started along c. All the others leave it out.", "r²SCAN can give a metal moments that are too large, or that the real one lacks, and can choose the wrong order."], "caution": "Some of these results are doubtful; see the notes after them.", "values": {"magnetic_order": "antiferromagnetic", "kind_of_order_is_decided_in_this_method": true, "net_moment_μB_per_formula_unit": 0.0, "site_moments_μB": {"Ti": [0.61, -0.61]}, "with_spin_orbit": {"sizes_of_spin_moments_μB": {"Ti": 0.63}}, "without_it_on_the_same_k_points": {"sizes_of_spin_moments_μB": {"Ti": 0.63}}, "list_of_orders": [{"order": "the ground state's order (spins opposed in none of the Ti–Ti pairs at 2.83 Å and all at 3.88 Å)", "energy_meV_per_magnetic_atom": -7.3}, {"order": "spins opposed in none of the Ti–Ti pairs at 2.83 Å and half at 3.88 Å", "energy_meV_per_magnetic_atom": -6.6}, {"order": "parallel spins", "energy_meV_per_magnetic_atom": 0}, {"order": "spins opposed in 1/4 of the Ti–Ti pairs at 2.83 Å and all at 3.88 Å", "energy_meV_per_magnetic_atom": 5.5}]}, "structure": {"cell": {"a": 4.013, "c": 3.872}, "sites": [["Ti", "2e", 0, 0.5, 0.5], ["Rh", "1a", 0, 0, 0], ["Au", "1c", 0.5, 0.5, 0]], "relaxed_in": "r²SCAN", "starting_structure": "a calculated one from the Alexandria database"}, "ground_state": {"method": "r²SCAN", "program": "dft", "energy_above_hull_meV_per_atom": 68}, "notes_on_the_results": {"notes": ["By their coarse meshes of k-points, the list's energies can be several meV off.", "Spins are parallel out to 2.84 Å, and opposed in all of the Ti–Ti pairs at 3.87 Å and in none at 4.01 Å. The spins form alternating (001) layers, 3.9 Å apart.", "This is the lowest state found from 12 collinear starts. The list's distances and energies, per Ti, are from rougher runs with fewer k-points, on the structure relaxed from parallel spins. With the two compared states relaxed and with the full k-points, this state lies 5.9 meV per Ti below parallel spins. The list leaves out further states, from +17.7 up."]}}